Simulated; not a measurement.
{"formula": "Ba3MnS5", "space_group": "I4/mcm", "property": "magnetic ordering temperature, exchange couplings and magnons", "method": {"name": "r²SCAN+rVV10 fit to collinear orders' energies, with a classical Monte Carlo", "program": "The DFT code and UppASD 6.0.2", "known_error": "On insulators in our tests, it came within a quarter of the measured ordering temperature for 8 of 17, and was mostly too high."}, "notes": ["The couplings are from the energies of collinear orders, with the relaxed crystal held. 11 runs were made, in cells of up to 36 atoms. The k-meshes have 24 to 75 points.", "The Curie–Weiss temperature is much rougher than an ordering temperature, and can have the wrong sign where couplings compete.", "With the same couplings, quantum spins S would have mean-field and Curie–Weiss temperatures (S + 1)/S times as large as these classical ones.", "For Cr, Mn, Fe and Ni, r²SCAN's couplings are about 1.2 to 2.2 times too strong (judging by Alaei et al., arXiv:2504.15764). Classical spins order too low, which partly hides that in the temperature.", "The remaining notes are on the crystal's structure and ground state.", "Without a U, the gap in r²SCAN+rVV10 of a compound with moments on an open d shell can be several times too narrow.", "r²SCAN+rVV10 can choose the wrong magnetic order, or give one to a crystal that really has none."], "caution": "Some of these results are doubtful; see the notes after them.", "values": {"neel_temperature_K": null}, "structure": {"cell": {"a": 8.316, "c": 13.889}, "sites": [["Ba", "4a", 0, 0, 0.25], ["Ba", "8h", 0.1626, 0.6626, 0], ["Mn", "4b", 0, 0.5, 0.25], ["S", "4c", 0, 0, 0], ["S", "16l", 0.1412, 0.6412, 0.3505]], "relaxed_in": "r²SCAN+rVV10", "starting_structure": "a calculated one from the Open Quantum Materials Database"}, "ground_state": {"method": "r²SCAN+rVV10", "program": "dft", "energy_above_hull_meV_per_atom": 51, "magnetic_order": "antiferromagnetic"}, "notes_on_the_results": {"notes": ["The fit is too poor for any of the figures below to be given as a value. Such a misfit comes from couplings of more than two spins, from orbitals that are filled differently in different orders, or from longer couplings than could be fitted.", "They are fitted to E = −Σ J e·e over pairs of unit vectors, so a positive J favours parallel spins. There are 4 couplings, out to 9.1 Å, which take in those of longer bonds. Of the couplings, 2 are too small to tell from none, and taken as none. The fit misses the energies by 1.2 meV per spin, where those energies span 18 meV per spin. The spins are Mn 3.0 μB, by the orders' net moments.", "The chief couplings in meV, each with the first atom's number of such neighbours and how their spins lie: Mn–Mn −6.66 (2 at 6.94 Å, opposed), +0.75 (8 at 9.10 Å, parallel).", "All of one atom's couplings add up to: Mn +19.3 meV. In such a sum each counts as positive where it favours this order. In the model, parallel spins lie 13 meV per spin above this order, with the structure held.", "In the model this order is stable against every small turn, so no spiral, canting or other order lies lower.", "In a classical Monte Carlo (UppASD) it orders at 47 K, against 75 K in mean field. The Curie–Weiss temperature is −28 K for these classical spins.", "Magnons, by UppASD's linear spin-wave theory without anisotropy: their band is 14 meV wide, and long waves travel at 11 km/s in the fastest direction and 3.8 in the slowest."]}, "run_times": {"this_property": ["r²SCAN+rVV10 single point, 11 runs (spin-polarised): from 10 s (18 atoms, 75 k-points) to 33 s (36 atoms, 36 k-points) on 16 vCPUs (AMD EPYC), summing to 4.0 min.", "UppASD, classical Heisenberg Monte Carlo temperature scan with the model's ground state and spin waves (2 spins and 10 couplings per cell, supercells of some thousands of spins): 21 s on 16 vCPUs (AMD EPYC).", "Together these used 70 vCPU-minutes."]}}